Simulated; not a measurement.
{"formula": "Ag3Ni(PO4)2", "space_group": "C2/m", "property": "electric field gradients and quadrupole couplings", "method": {"name": "r²SCAN+U (U = 2.4 eV on Ni)", "program": "our DFT code", "known_error": "In our tests on 74 crystals, none a known magnet or with a U, 83 quadrupole couplings lay typically 10% from the measured ones, but small ones can be far off, and in four salts with nearly degenerate d orbitals Fe's Mössbauer splittings were mostly 1.6 to 3 times too large."}, "notes": ["The gradients are for atoms at rest. Vzz is the tensor's principal value of largest size. A coupling is the size of eQVzz/h, for the isotope's tabulated quadrupole moment Q (Stone, IAEA, INDC(NDS)-0833, 2021). A site's number counts its element's sites in the structure's order.", "The gradient at Ni is less sure than the known error says. In our repeats of gradients over 0.3 × 10²¹ V/m² that passed our other checks, our DFT code's and VASP's sizes differed by over a quarter at 17 of 48 sites of Ni and 12 of 44 of Ir, against 4% of all others.", "The gradients are those of the magnetic state, whose order, uneven filling of the orbitals or slight distortion can give a site a gradient or an asymmetry that the structure's symmetry forbids. Where it makes a site's atoms differ, the largest is given. An NQR line leaves out the hyperfine field of that order, which would split it.", "The remaining notes are on the crystal's structure and ground state.", "r²SCAN+U can choose the wrong magnetic order, or give one to a crystal that really has none."], "caution": "Some of these results are doubtful; see the notes after them.", "values": {"sites": {"Ag1": {"Vzz_1e21_V_per_m2": -2.29, "asymmetry": 0.73}, "Ag2": {"Vzz_1e21_V_per_m2": -4.87, "asymmetry": 0.54}, "Ni": {"Vzz_1e21_V_per_m2": -0.67, "asymmetry": 0.44, "isotope": "61Ni", "quadrupole_coupling_size_MHz": 2.63, "highest_NQR_line_MHz": 1.36}, "P": {"Vzz_1e21_V_per_m2": -0.52, "asymmetry": 0.85}, "O1": {"Vzz_1e21_V_per_m2": 9.18, "asymmetry": 0.82, "Vzz_axis": "towards a neighbouring P", "isotope": "17O", "quadrupole_coupling_size_MHz": 5.68, "highest_NQR_line_MHz": 1.55}, "O2": {"Vzz_1e21_V_per_m2": -9.5, "asymmetry": 0.73, "Vzz_axis": "along b", "isotope": "17O", "quadrupole_coupling_size_MHz": 5.88, "highest_NQR_line_MHz": 1.63}, "O3": {"Vzz_1e21_V_per_m2": 8.47, "asymmetry": 0.35, "Vzz_axis": "towards a neighbouring P", "isotope": "17O", "quadrupole_coupling_size_MHz": 5.25, "highest_NQR_line_MHz": 1.54}}}, "structure": {"cell": {"a": 8.725, "b": 5.494, "c": 6.843, "beta": 94.24}, "sites": [["Ag", "2a", 0, 0, 0], ["Ag", "4i", 0.3157, 0, 0.7695], ["Ni", "2c", 0, 0, 0.5], ["P", "4i", 0.3406, 0, 0.2794], ["O", "4i", 0.2287, 0, 0.4408], ["O", "4i", 0.2463, 0, 0.0784], ["O", "8j", 0.0545, 0.2711, 0.71]], "relaxed_in": "r²SCAN+U (U = 2.4 eV on Ni)", "starting_structure": "a calculated one, made by putting other elements into a structure from the Materials Project or the Crystallography Open Database and relaxing it with the learned potential PET-OMat"}, "ground_state": {"method": "r²SCAN+U", "program": "our DFT code", "energy_above_hull_meV_per_atom": 21, "magnetic_order": "ferromagnetic"}, "notes_on_the_results": {"notes": ["By Löwdin's projections, O1's p orbital along the axis of Vzz holds 1.58 electrons, and the two across it 1.79 each on average; O2's p orbital along the axis of Vzz holds 1.84 electrons, and the two across it 1.63 each on average; O3's p orbital along the axis of Vzz holds 1.58 electrons, and the two across it 1.79 each on average. These counts move charge from anions to cations, so they compare only between sites with like neighbours, and to about 0.03 electron. In our tests such counts followed large changes of a gradient, but not always those of about 10%.", "At Ag1, Ag2, Ni and P, a coarser mesh of k-points may change the gradient by up to a quarter, or by 0.04 × 10²¹ V/m² where it is small.", "Where the asymmetry is near 1, Vzz's sign and axis say little.", "The remaining notes are on the crystal's structure and ground state.", "The electrons with a U may settle in several states, and this is the lowest that a search found in this cell.", "The ground state's Fermi level lies about 0.4 eV below a gap of about 2.1 eV, with 1 hole between them for every 14 atoms.", "The crystal comes out as a metal with its U, which suits insulators: a U favours moments, and an order of charges or orbitals that would open a gap can be missed."]}, "run_times": {"this_property": ["Our DFT code, r²SCAN+U single point with electric field gradients, 2 runs (14 atoms, spin-polarised): 63 s (576 k-points) and 98 s (1,280 k-points) on 16 vCPUs (AMD EPYC).", "Our DFT code, r²SCAN+U single point (14 atoms, 576 k-points, spin-polarised): 76 s on 16 vCPUs (AMD EPYC).", "Together these used 63 vCPU-minutes."]}}